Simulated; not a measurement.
{"formula": "Ti6Os7Al16", "space_group": "Fm-3m", "property": "Bader charges", "method": {"name": "r²SCAN, with Bader's analysis of the density", "program": "our DFT code", "known_error": "In our tests on over 100 crystals, our DFT code's and VASP's mean charges of an element differed by 0.01 e in the median, and by about 0.3 e at most, in perchlorates, where our DFT code's match a calculation with all the electrons."}, "notes": ["Sites are numbered by element in the order of the structure's list, and are given only where an element's atoms differ by 0.05 e or more.", "A Bader charge is not an oxidation state: in a salt it's usually smaller, and in an alloy it also counts how the atoms share the space.", "Our own script averages the atoms' charges, and gives any maximum of the density on a bond between two like atoms of a non-metal or metalloid to those atoms.", "Electrons between the atoms, as in an electride, count as an atom's unless the density has a maximum there.", "The values leave out spin–orbit coupling."], "caution": "The crystal's structure or ground state is in some doubt; see the notes after the results.", "structure": {"cell": {"a": 12.12}, "sites": [["Ti", "24e", 0.284, 0, 0], ["Os", "4a", 0, 0, 0], ["Os", "24d", 0, 0.25, 0.25], ["Al", "32f", 0.1206, 0.1206, 0.1206], ["Al", "32f", 0.3424, 0.3424, 0.3424]], "relaxed_in": "r²SCAN", "starting_structure": "a calculated one from the Materials Project"}, "values": {"mean_charges_e": {"Ti": 1.27, "Os": -5.19, "Al": 1.8}, "charges_of_unlike_sites_e": {"Os1": -4.99, "Os2": -5.22, "Al1": 1.92, "Al2": 1.67}, "mean_basin_volumes_Å3": {"Ti": 12.5, "Os": 37.0, "Al": 6.9}}, "ground_state": {"method": "r²SCAN", "program": "our DFT code", "energy_above_hull_meV_per_atom": 92, "magnetic_order": "antiferromagnetic"}, "notes_on_the_results": {"notes": ["The remaining notes are on the crystal's structure and ground state.", "Only some starts reach its moments, and DFT often gives such a metal moments that the real one lacks, so this one's may not be real.", "In its magnetic order, a distortion strains the crystal by up to 0.3% and shifts atoms by up to 0.01 Å, which is averaged out in the structure that is given."]}, "run_times": {"this_property": ["Our DFT code, r²SCAN single point with Bader charges (58 atoms, 108 k-points, spin-polarised): 2.8 min on 16 vCPUs (AMD EPYC)."]}}